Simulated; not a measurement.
{"formula": "ZnIrNbO6", "space_group": "P4_2nm", "property": "orbital make-up of the electronic states", "method": {"name": "r²SCAN, with Löwdin's projections of the states", "program": "our DFT code", "known_error": "In our tests on 61 crystals, our DFT code and VASP agreed within 0.05 eV on a centre and 1 point on a share nine times in ten, but another choice of orbitals often changes a share by 10 to 60% of itself, and typically moves a centre by 0.1 eV, or by 0.3 for an early metal's d and 0.7 for a metal's p."}, "notes": ["Our DFT code projects the states on free atoms' orbitals, made orthogonal by Löwdin's method, and our own script averages over energy, so counts and shares are approximate.", "A shell's centre is the mean energy of the middle 80% of its filled states, over all its element's atoms, and its marks are the means around their 10% and 90% points. Its count includes its share of the bonds, so a formally empty shell has one too.", "What a shell has below the lowest energy that is counted, as in the 2s bands of N, O and F, is left out, so its count can be short.", "In our tests against measurement (in arXiv:1505.05245 and arXiv:2007.11150), r²SCAN put the d states of Zn and Cd 1.6 to 3.2 eV too high.", "Energies are from the valence-band top, and states are counted down to −12 eV, or −17 for Zn 3d. A shell may have gaps between its marks, so its centre is a mean and needn't be a level. Weight in a distant band can pull a mark far out, and the centre too.", "The shares of the highest filled and the lowest empty state are means over any states that are degenerate with them. Those within 0.3 eV can differ, since a flatter band nearby can outweigh that state.", "The rest of the states lies in shells that aren't named, such as most elements' outer s, or in no orbital, as between the atoms. Most metals' empty p shells aren't projected on, so their neighbours' counts and shares take in part of that weight.", "These states are calculated without spin–orbit coupling, which would split Ir 5d.", "The remaining notes are on the crystal's structure and ground state.", "The magnetic orders were compared without spin–orbit coupling, which is strong on Ir, and can change which is lowest.", "r²SCAN can choose the wrong magnetic order, or give one to a crystal that really has none."], "caution": "The crystal's structure or ground state is in some doubt; see the notes after the results.", "structure": {"cell": {"a": 4.645, "c": 9.29}, "sites": [["Zn", "2a", 0, 0, 0], ["Ir", "2a", 0, 0, 0.3327], ["Nb", "2a", 0, 0, 0.6648], ["O", "4c", 0.1903, 0.1903, 0.4998], ["O", "4c", 0.1995, 0.1995, 0.1752], ["O", "4c", 0.2097, 0.2097, 0.8238]], "relaxed_in": "r²SCAN", "starting_structure": "a calculated one from the Alexandria database"}, "values": {"filled_shells": {"Zn 3d": {"electrons_per_atom": 9.9, "centre_eV": -5.19, "lower_mark_eV": -6.4, "upper_mark_eV": -3.1}, "Ir 5d": {"electrons_per_atom": 6.3, "centre_eV": -4.32, "lower_mark_eV": -7.4, "upper_mark_eV": -0.5}, "Nb 4d": {"electrons_per_atom": 2.5, "centre_eV": -4.92, "lower_mark_eV": -7.4, "upper_mark_eV": -2.0}, "O 2p": {"electrons_per_atom": 4.9, "centre_eV": -3.95, "lower_mark_eV": -7.0, "upper_mark_eV": -1.4}}, "shares_within_0.3_eV_of_the_valence_band_top_percent": {"Ir 5d": 48, "O 2p": 43, "Zn 3d": 3, "Nb 4d": 3, "the rest": 3}, "shares_within_0.3_eV_of_the_conduction_band_bottom_percent": {"Ir 5d": 51, "O 2p": 37, "Nb 4d": 8, "Zn 3d": 1, "the rest": 2}, "shares_of_the_highest_filled_state_percent": {"Ir 5d": 48, "O 2p": 39, "Zn 3d": 5, "Nb 4d": 4, "the rest": 4}, "shares_of_the_lowest_empty_state_percent": {"Ir 5d": 52, "O 2p": 34, "Nb 4d": 12, "Zn 3d": 1, "the rest": 2}}, "ground_state": {"method": "r²SCAN", "program": "our DFT code", "energy_above_hull_meV_per_atom": 80, "magnetic_order": "antiferromagnetic"}, "notes_on_the_results": {"notes": ["The remaining notes are on the crystal's structure and ground state.", "The ground state's band edges weren't searched for again with spin–orbit coupling, so its gap with that may be too wide.", "Without a U, the gap in r²SCAN of a compound with moments on an open d shell can be several times too narrow.", "By the formula's charges, its Ir has four 5d electrons, and in an octahedron spin–orbit coupling usually leaves such an ion with no moment (J = 0). So the real crystal may well have no moments on Ir, and no order of them. In our tests K₂OsBr₆ and Ba₂YIrO₆ kept their moments even with the coupling, though both are really non-magnetic (Warzanowski et al., doi:10.1103/PhysRevB.108.125120, 2023; and Hammerath et al., arXiv:1707.06027, 2017)."]}, "run_times": {"this_property": ["Our DFT code, r²SCAN single point with density of states (36 atoms, 5×5×5 k-mesh, 9×9×9 k-mesh for the density of states, spin-polarised): 1.9 min on 16 vCPUs (AMD EPYC)."]}}